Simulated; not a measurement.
{"formula": "La3PtGa10", "space_group": "Pmmm", "property": "electric field gradients and quadrupole couplings", "method": {"name": "r²SCAN", "program": "dft", "known_error": "These runs use's own PAW data, which differ from the ground state's."}, "notes": ["The gradients are for atoms at rest. Vzz is the tensor's principal value of largest size. A coupling is the size of eQVzz/h, for the isotope's tabulated quadrupole moment Q (Stone, IAEA, INDC(NDS)-0833, 2021). A site's number counts its element's sites in the structure's order.", "Spin–orbit coupling is left out, which can move the gradients at and beside Pt. In our tests it moved some heavy elements' by next to nothing, and Bi's in Bi₂Se₃ by over half.", "We haven't compared a gradient at Pt with measurement, so the known error doesn't cover it."], "caution": "Some of these results are doubtful; see the notes after them.", "structure": {"cell": {"a": 4.342, "b": 4.412, "c": 15.353}, "sites": [["La", "1a", 0, 0, 0], ["La", "2s", 0.5, 0, 0.2527], ["Pt", "1d", 0.5, 0, 0.5], ["Ga", "2q", 0, 0, 0.4114], ["Ga", "2r", 0, 0.5, 0.1571], ["Ga", "2r", 0, 0.5, 0.316], ["Ga", "2t", 0.5, 0.5, 0.0806], ["Ga", "2t", 0.5, 0.5, 0.4122]], "relaxed_in": "r²SCAN", "starting_structure": "a guess, made by putting other elements into another crystal's structure, and relaxing or resizing it with learned potentials"}, "values": {"sites": {"La1": {"Vzz_1e21_V_per_m2": 3.17, "asymmetry": 0.4, "isotope": "139La", "quadrupole_coupling_size_MHz": 15.8, "highest_NQR_line_MHz": 3.33}, "La2": {"Vzz_1e21_V_per_m2": -2.61, "asymmetry": 0.13, "isotope": "139La", "quadrupole_coupling_size_MHz": 13.0, "highest_NQR_line_MHz": 2.79}, "Pt": {"Vzz_1e21_V_per_m2": -3.42, "asymmetry": 0.36, "Vzz_axis": "along a"}, "Ga1": {"Vzz_1e21_V_per_m2": 9.21, "asymmetry": 0.1, "isotope": "69Ga", "quadrupole_coupling_size_MHz": 38.1, "highest_NQR_line_MHz": 19.1}, "Ga2": {"Vzz_1e21_V_per_m2": -1.2, "asymmetry": 0.66, "isotope": "69Ga", "quadrupole_coupling_size_MHz": 4.96, "highest_NQR_line_MHz": 2.66}, "Ga3": {"Vzz_1e21_V_per_m2": -2.44, "asymmetry": 0.01, "isotope": "69Ga", "quadrupole_coupling_size_MHz": 10.1, "highest_NQR_line_MHz": 5.04}, "Ga4": {"Vzz_1e21_V_per_m2": -0.43, "asymmetry": 0.43, "isotope": "69Ga", "quadrupole_coupling_size_MHz": 1.79, "highest_NQR_line_MHz": 0.921}, "Ga5": {"Vzz_1e21_V_per_m2": 7.76, "asymmetry": 0.02, "isotope": "69Ga", "quadrupole_coupling_size_MHz": 32.1, "highest_NQR_line_MHz": 16.0}}}, "ground_state": {"method": "r²SCAN", "program": "dft", "energy_above_hull_meV_per_atom": 0, "magnetic_order": "none"}, "notes_on_the_results": {"notes": ["At Pt, a coarser mesh of k-points changes the gradient by 12%.", "By Löwdin's projections in the DFT code, Pt's d orbitals hold 8.95 electrons, and dxy + dx²−y² − (dxz + dyz)/2 − dz² is +0.02, with z along the axis of Vzz. These counts move charge from anions to cations, so they compare only between sites with like neighbours, and to about 0.03 electron. A positive imbalance makes Vzz more positive, but uneven p orbitals, which aren't counted, often outweigh it.", "The gradient at Pt is what is left of large parts that cancel.", "At La1, La2, Ga1, Ga2, Ga3, Ga4 and Ga5, a coarser mesh of k-points may change the gradient by up to a quarter, or by 0.04 × 10²¹ V/m² where it is small."]}, "run_times": {"this_property": ["r²SCAN single point with electric field gradients (14 atoms, 660 k-points): 83 s on 4 vCPUs (Intel Xeon).", "r²SCAN single point with electric field gradients on a coarser k-mesh as a check (14 atoms, 288 k-points): 1.8 min on 4 vCPUs (Intel Xeon).", "r²SCAN single point (14 atoms, 288 k-points): 22 s on 16 vCPUs (AMD EPYC).", "Together these used 19 vCPU-minutes."]}}